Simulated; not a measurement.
{"formula": "Ag2HfF6", "space_group": "P-62m", "property": "doping limits", "method": {"name": "r²SCAN supercells of the charged native defects, at one k-point, corrected for their size, and set against HSE06's band edges", "program": "VASP 6.6.1, with our DFT code for the band edges and the permittivity, and pydefect 0.10.1 for the correction", "known_error": "Where two crystals' limits differed by 0.75 eV or more, the one with the lower value had reached the higher measured carrier density in 26 of 26 p-type pairs, mostly against three oxides, and 36 of 47 n-type ones, and in wide gaps the limits can be too hopeful by 0.7 eV or more."}, "notes": ["The limits are from vacancies of Ag, Hf and F; interstitial Ag, Hf and F; the antisites F on Ag, F on Hf, Ag on F, Hf on F, Hf on Ag and Ag on Hf. Net charges are in brackets, with any spin. With its electrons paired, each is taken at its usual charges, or, if it has none, at growing charges of both signs, up to one that is too great for it, and beyond 4 only as far as its ions' full charges lead. Unpaired electrons are tried where one of those states has a level for them. A listed state needn't be the defect's stable one anywhere in the gap, and at a high charge may include carriers that the host traps beside it. The supercell has 81 atoms, and its images lie 10.2 Å apart. There, at one mean-value k-point, away from Γ, VASP relaxed 91 defect structures with PBEsol, and then, with r²SCAN, each defect's best at each charge that it held. A relaxation stops, often at its first step in the second functional, once it is predicted to gain under 4 meV more in the first or 8 meV in the second, and that gain is counted. One that runs out of steps may have up to 50 meV left. The size correction (after Kumagai and Oba) uses a static permittivity of 7.4 to 13.4 by axis.", "A limit is the Fermi level at which the first of these native defects costs nothing, and says nothing of whether a dopant dissolves or is shallow. The growth may be as rich in F as the element is at 0 K, and isn't limited by the hot gas.", "The remaining notes are on the crystal's structure and ground state.", "r²SCAN puts Cu's and Ag's filled d levels too high, so such a compound's gap is typically 1 to 2 eV too narrow, and can close.", "With spin–orbit coupling a gap in r²SCAN is usually too narrow, so it needn't be nearer the real one than the gap without."], "caution": "The crystal's structure or ground state is in some doubt; see the notes after the results.", "values": {"host_band_gap_eV": 4.57, "p_type_limit_above_valence_band_eV": null, "n_type_limit_below_conduction_band_eV": 2.16, "growth_for_these_limits": "the best for each doping"}, "structure": {"cell": {"a": 6.143, "c": 3.411}, "sites": [["Ag", "2c", "1/3", "2/3", 0], ["Hf", "1b", 0, 0, 0.5], ["F", "3f", 0.2279, 0, 0], ["F", "3g", 0.664, 0, 0.5]], "relaxed_in": "r²SCAN", "starting_structure": "a calculated one, made by putting other elements into a structure from the Materials Project or the Crystallography Open Database and relaxing it with the learned potential PET-OMat"}, "ground_state": {"method": "r²SCAN", "program": "our DFT code", "energy_above_hull_meV_per_atom": 15, "magnetic_order": "none"}, "notes_on_the_results": {"notes": ["Aligned by the mean electrostatic potential, HSE06's valence-band top lies 1.08 eV below r²SCAN's, and its conduction-band bottom 0.55 eV above r²SCAN's, whose gap is 2.93 eV with the supercell's settings. These values leave out spin–orbit coupling, which narrows the ground state's gap by 0.21 eV. HSE06 can make a gap this wide too narrow, and both limits too hopeful. In our tests the limits were up to 0.7 eV too hopeful in main-group oxides and nitrides, and the gaps fell shortest in salts, while those of titanates and a tantalate were about right. The chemical potentials are bounded by the crystal's competing phases, calculated in our DFT code with r²SCAN at 0 K. Any lower form of its own formula is ignored. These energies put the crystal 7 meV per atom above its competing phases of other formulas, which is within the functional's error, so it is taken as level with them, which narrows the chemical potentials' range or fixes them.", "p-type limit: not settled, since a calculation gave no energy for interstitial F (+), which might pin first. The structures that did settle put it at 0.75 eV or more, counted from the valence-band top into the gap. With the Fermi level at that value, the F vacancy (+) costs nothing. This is with chemical potentials, counted from the elements at 0 K, of −0.59 eV for Ag, −13.69 eV for Hf and −1.73 eV for F, in equilibrium with solid AgF from our own calculations, solid Ag₇Hf₆F₃₁ (structure by analogy) and solid Ag₃F₄ (structure by analogy). The limit depends on how stable solid AgF and solid Ag₃F₄ really are, for which only a predicted structure was used.", "In that growth, with the Fermi level at the valence-band top, the formation energies, in the order in which the donors would pin it, are −0.75 eV for the F vacancy (+), −1.77 eV for Hf on Ag (3+), −0.91 eV for Ag on F (2+), 0.08 eV for interstitial Ag (+), 3.80 eV for Hf on F (5+), 4.09 eV for interstitial Hf (4+), 5.63 eV for Hf on F (4+, spin 1/2), 1.82 eV for Ag on F (+, spin 1/2), 5.81 eV for interstitial Hf (3+, spin 1/2), 8.53 eV for Hf on F (3+), 11.21 eV for Hf on F (2+, spin 1/2), 5.62 eV for F on Hf (+) and 14.32 eV for Hf on F (+). For a lower form of F on Hf (+), a lower form of Hf on F (+), a lower form of Hf on F (3+) and a lower form of Hf on F (5+) there is only a rough estimate from PBEsol, by which each would pin the Fermi level later. Around the F vacancy (+), its nearest Hf (at first 2.06 Å away) moves about 0.35 Å outwards, and its 4 nearest F (at first 2.50 Å away) move about 0.25 Å inwards.", "n-type limit: 2.16 eV, counted from the conduction-band bottom into the gap. With the Fermi level there, the Ag vacancy (−) costs nothing. This is with chemical potentials, counted from the elements at 0 K, of −0.31 eV for Ag, −12.57 eV for Hf and −2.01 eV for F, in equilibrium with solid AgF from our own calculations, solid Ag₇Hf₆F₃₁ (structure by analogy) and solid Ag₅F₄ from our own calculations. The limit depends on how stable solid AgF and solid Ag₅F₄ really are, for which only a predicted structure was used.", "In that growth, with the Fermi level at the conduction-band bottom, the formation energies, in the order in which the acceptors would pin it, are −2.16 eV for the Ag vacancy (−), −5.83 eV for Ag on Hf (3−), −3.78 eV for Ag on Hf (2−, spin 1/2), −6.15 eV for the Hf vacancy (4−), −4.61 eV for the Hf vacancy (3−, spin 1/2), −2.49 eV for F on Ag (2−), −1.22 eV for interstitial F (−), −4.49 eV for F on Hf (4−, spin 1/2), −5.35 eV for F on Hf (5−), −1.72 eV for F on Hf (3−, spin 1), −0.45 eV for F on Ag (−, spin 1/2), 0.48 eV for F on Hf (2−, spin 3/2) and 1.52 eV for the F vacancy (−). For F on Ag (4−), F on Hf (−), a lower form of F on Hf (5−), Ag on F (2−), Ag on F (4−), Hf on F (−) and Hf on F (3−) there is only a rough estimate from PBEsol, by which each would pin the Fermi level later. Around the Ag vacancy (−), its 9 nearest F (at first 2.44 to 2.66 Å away) move about 0.1 Å outwards.", "Interstitial Hf (5+), F on Ag (2+), F on Ag (+), F on Hf (3+), Ag on F (4+), Ag on F (3+) and Hf on Ag (4+) are left out, since each doesn't hold that charge here, and takes electrons from the valence band or from distant atoms. Whether a defect holds a charge was tested only in PBEsol or r²SCAN, so a state that is left out might be held with the Fermi level between r²SCAN's band edge and HSE06's. One of the runs for each of F on Hf (+), F on Hf (−) and F on Hf (2−, spin 3/2) gave no usable energy, so a cheaper form may have been missed.", "The remaining notes are on the crystal's structure and ground state.", "The crystal lies 15 meV per atom above another structure of this formula, one built by analogy with a form of K₂HfF₆, in space group C2/c."]}, "run_times": {"this_property": ["Our DFT code, r²SCAN single point (9 atoms, 112 k-points): 7 s on 4 vCPUs (Intel Xeon 6975P-C).", "Our DFT code, HSE06 single point with band energies (9 atoms, 54 k-points, bands at 1 k-point): 14 s on 16 vCPUs (AMD EPYC).", "Our DFT code, r²SCAN single point with band energies (9 atoms, 225 k-points, bands at 4 k-points): 7 s on 4 vCPUs (Intel Xeon 6975P-C).", "Our DFT code, r²SCAN DFPT Γ-point phonons, permittivity and Born charges with their ground state (9 atoms, 112 k-points, further k-points of its own for the field's response): 44 s on 4 vCPUs (AMD EPYC).", "pydefect, finite-size charge corrections, 114 runs: 2 to 5 s each on 4 vCPUs, summing to 5.4 min.", "Its runs, timed or not, include those on the perfect crystal, and any on an element, but not those behind its hull of competing phases."]}}